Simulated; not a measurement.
{"series": "Core levels after a step on β-Si₃N₄(0001) with 6.0 NH₂ and 6.0 NH per nm²: first AlL₃ binds at N–H and loses L as HL; and in this step NH₃ replaces the grafted group's L with NH₂, releasing HL", "what_changes": "the ligand L", "about": "These values are gathered from the members' own records, and the series may have further members that aren't given here. A pair of members is compared in the methods that have both. The methods disagree on it if two put it in opposite orders, each by more than any stated margin, and it's otherwise too close to tell if one is within that margin. Signs are counted likewise. A percentage is null where the mean size is within the margin. Agreement between methods doesn't show that they're right.", "quantities": [{"quantity": "Al 2p3/2 binding energy from the clean face's vacuum level, in eV", "methods_and_checks": ["Plane-wave PAW DFT in VASP 6.6.1, as the difference of total energies with and without a core hole, corrected on a surface for the hole's periodic images. Each functional takes the same structure, which r²SCAN+rVV10 in our DFT code relaxed, mostly from a learned potential's proposal. Each element's binding energies are tied to one measured line, so the functionals' agreement on their size shows little, and it's their changes between members that test them. The runs have a frozen core, and on our test molecules r²SCAN's 2p shifts of Al, Si, P and S were on average 6 to 7% larger than all-electron PySCF's, by up to 0.6 eV, and some metals' were off by as large a share or more. A small shift whose initial- and final-state parts nearly cancel can be off by a larger one. A member with unlike atoms of an element gives the sort that its note names. Unless the quantity names an element, that atom can be of another element from one member to the next, as the one that binds comes first. Outside metals each face has its own zero, its vacuum level, so a change of binding energy between faces includes that of their potentials, and spectra wouldn't show it as it stands. Members can differ in their site and coverage, and their own records have the known errors."], "members": [{"member": "Et", "note": "2p3/2 of Al in C2H7AlN, bonded to N and C, and to 3 N of the surface; its sort is unchecked against measurements", "r²SCAN": 76.97, "HSE06": 76.9, "PBEsol": 76.82}, {"member": "Me", "note": "2p3/2 of Al in CH5AlN, bonded to N and C, and to 3 N of the surface; its sort is unchecked against measurements", "r²SCAN": 77.05, "HSE06": 76.98, "PBEsol": 76.9}], "agreement": {"margin": 0.1, "all methods": {"on_each_member's_sign": {"agree": 2, "disagree": 0}, "on_each_pair's_order": {"agree": 0, "disagree": 0, "too_close_to_tell": 1}}, "HSE06 against r²SCAN": {"on_each_member's_sign": {"agree": 2, "disagree": 0}, "on_each_pair's_order": {"agree": 0, "disagree": 0, "too_close_to_tell": 1}, "mean_difference": -0.07, "mean_absolute_difference_as_percent_of_the_mean_size": 0.1, "mean_absolute_difference_in_changes_between_members_as_percent_of_their_mean_size": null}, "PBEsol against r²SCAN": {"on_each_member's_sign": {"agree": 2, "disagree": 0}, "on_each_pair's_order": {"agree": 0, "disagree": 0, "too_close_to_tell": 1}, "mean_difference": -0.15, "mean_absolute_difference_as_percent_of_the_mean_size": 0.2, "mean_absolute_difference_in_changes_between_members_as_percent_of_their_mean_size": null}}}, {"quantity": "N 1s binding energy from the clean face's vacuum level, in eV", "methods_and_checks": ["Plane-wave PAW DFT in VASP 6.6.1, as the difference of total energies with and without a core hole, corrected on a surface for the hole's periodic images. Each functional takes the same structure, which r²SCAN+rVV10 in our DFT code relaxed, mostly from a learned potential's proposal. Each element's binding energies are tied to one measured line, so the functionals' agreement on their size shows little, and it's their changes between members that test them. The runs have a frozen core, and on our test molecules r²SCAN's 2p shifts of Al, Si, P and S were on average 6 to 7% larger than all-electron PySCF's, by up to 0.6 eV, and some metals' were off by as large a share or more. A small shift whose initial- and final-state parts nearly cancel can be off by a larger one. A member with unlike atoms of an element gives the sort that its note names. Unless the quantity names an element, that atom can be of another element from one member to the next, as the one that binds comes first. Outside metals each face has its own zero, its vacuum level, so a change of binding energy between faces includes that of their potentials, and spectra wouldn't show it as it stands. Members can differ in their site and coverage, and their own records have the known errors."], "members": [{"member": "Et", "note": "1s of N in C2H7AlN, bonded to 2 H and Al; its sort is unchecked against measurements", "r²SCAN": 401.72, "HSE06": 401.7, "PBEsol": 401.8}, {"member": "Me", "note": "1s of N in CH5AlN, bonded to 2 H and Al; its sort is unchecked against measurements", "r²SCAN": 401.73, "HSE06": 401.72, "PBEsol": 401.81}], "agreement": {"margin": 0.1, "all methods": {"on_each_member's_sign": {"agree": 2, "disagree": 0}, "on_each_pair's_order": {"agree": 0, "disagree": 0, "too_close_to_tell": 1}}, "HSE06 against r²SCAN": {"on_each_member's_sign": {"agree": 2, "disagree": 0}, "on_each_pair's_order": {"agree": 0, "disagree": 0, "too_close_to_tell": 1}, "mean_difference": -0.015, "mean_absolute_difference_as_percent_of_the_mean_size": 0.0, "mean_absolute_difference_in_changes_between_members_as_percent_of_their_mean_size": null}, "PBEsol against r²SCAN": {"on_each_member's_sign": {"agree": 2, "disagree": 0}, "on_each_pair's_order": {"agree": 0, "disagree": 0, "too_close_to_tell": 1}, "mean_difference": 0.08, "mean_absolute_difference_as_percent_of_the_mean_size": 0.0, "mean_absolute_difference_in_changes_between_members_as_percent_of_their_mean_size": null}}}, {"quantity": "C 1s binding energy from the clean face's vacuum level, in eV", "methods_and_checks": ["Plane-wave PAW DFT in VASP 6.6.1, as the difference of total energies with and without a core hole, corrected on a surface for the hole's periodic images. Each functional takes the same structure, which r²SCAN+rVV10 in our DFT code relaxed, mostly from a learned potential's proposal. Each element's binding energies are tied to one measured line, so the functionals' agreement on their size shows little, and it's their changes between members that test them. The runs have a frozen core, and on our test molecules r²SCAN's 2p shifts of Al, Si, P and S were on average 6 to 7% larger than all-electron PySCF's, by up to 0.6 eV, and some metals' were off by as large a share or more. A small shift whose initial- and final-state parts nearly cancel can be off by a larger one. A member with unlike atoms of an element gives the sort that its note names. Unless the quantity names an element, that atom can be of another element from one member to the next, as the one that binds comes first. Outside metals each face has its own zero, its vacuum level, so a change of binding energy between faces includes that of their potentials, and spectra wouldn't show it as it stands. Members can differ in their site and coverage, and their own records have the known errors."], "members": [{"member": "Et", "note": "1s of C in C2H7AlN, bonded to 2 H, C and Al; its sort is unchecked against measurements", "r²SCAN": 287.42, "HSE06": 287.46, "PBEsol": 287.55}, {"member": "Me", "note": "1s of C in CH5AlN, bonded to 3 H and Al; its sort is unchecked against measurements", "r²SCAN": 287.39, "HSE06": 287.41, "PBEsol": 287.48}], "agreement": {"margin": 0.1, "all methods": {"on_each_member's_sign": {"agree": 2, "disagree": 0}, "on_each_pair's_order": {"agree": 0, "disagree": 0, "too_close_to_tell": 1}}, "HSE06 against r²SCAN": {"on_each_member's_sign": {"agree": 2, "disagree": 0}, "on_each_pair's_order": {"agree": 0, "disagree": 0, "too_close_to_tell": 1}, "mean_difference": 0.03, "mean_absolute_difference_as_percent_of_the_mean_size": 0.0, "mean_absolute_difference_in_changes_between_members_as_percent_of_their_mean_size": null}, "PBEsol against r²SCAN": {"on_each_member's_sign": {"agree": 2, "disagree": 0}, "on_each_pair's_order": {"agree": 0, "disagree": 0, "too_close_to_tell": 1}, "mean_difference": 0.11, "mean_absolute_difference_as_percent_of_the_mean_size": 0.0, "mean_absolute_difference_in_changes_between_members_as_percent_of_their_mean_size": null}}}, {"quantity": "shift from the substrate's own line, of a surface atom that the species has changed, in eV", "methods_and_checks": ["Plane-wave PAW DFT in VASP 6.6.1, as the difference of total energies with and without a core hole, corrected on a surface for the hole's periodic images. Each functional takes the same structure, which r²SCAN+rVV10 in our DFT code relaxed, mostly from a learned potential's proposal. Each element's binding energies are tied to one measured line, so the functionals' agreement on their size shows little, and it's their changes between members that test them. The runs have a frozen core, and on our test molecules r²SCAN's 2p shifts of Al, Si, P and S were on average 6 to 7% larger than all-electron PySCF's, by up to 0.6 eV, and some metals' were off by as large a share or more. A small shift whose initial- and final-state parts nearly cancel can be off by a larger one. A member with unlike atoms of an element gives the sort that its note names. Unless the quantity names an element, that atom can be of another element from one member to the next, as the one that binds comes first. Outside metals each face has its own zero, its vacuum level, so a change of binding energy between faces includes that of their potentials, and spectra wouldn't show it as it stands. Members can differ in their site and coverage, and their own records have the known errors."], "members": [{"member": "Et", "note": "1s of surface N bonded to 2 Si, and to Al of the species; its sort is unchecked against measurements", "r²SCAN": -0.49, "HSE06": -0.47, "PBEsol": -0.46}, {"member": "Me", "note": "1s of surface N bonded to 2 Si, and to Al of the species; its sort is unchecked against measurements", "r²SCAN": -0.49, "HSE06": -0.48, "PBEsol": -0.45}], "agreement": {"margin": 0.1, "all methods": {"on_each_member's_sign": {"agree": 2, "disagree": 0}, "on_each_pair's_order": {"agree": 0, "disagree": 0, "too_close_to_tell": 1}}, "HSE06 against r²SCAN": {"on_each_member's_sign": {"agree": 2, "disagree": 0}, "on_each_pair's_order": {"agree": 0, "disagree": 0, "too_close_to_tell": 1}, "mean_difference": 0.015, "mean_absolute_difference_as_percent_of_the_mean_size": 3.1, "mean_absolute_difference_in_changes_between_members_as_percent_of_their_mean_size": null}, "PBEsol against r²SCAN": {"on_each_member's_sign": {"agree": 2, "disagree": 0}, "on_each_pair's_order": {"agree": 0, "disagree": 0, "too_close_to_tell": 1}, "mean_difference": 0.035, "mean_absolute_difference_as_percent_of_the_mean_size": 7.1, "mean_absolute_difference_in_changes_between_members_as_percent_of_their_mean_size": null}}}]}